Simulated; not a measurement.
{"formula": "RbP4N7", "space_group": "Pnma", "property": "lattice thermal conductivity", "of": {"temperature_K": 300}, "method": {"name": "the phonons' Boltzmann equation with three-phonon, four-phonon and isotope scattering, and wave-like tunnelling between branches, on forces from r²SCAN", "program": "The DFT code, phono3py 4.13 and FourPhonon 1.3, with our own scripts for the force constants", "known_error": "Our test against measurement left out runs that failed such a check."}, "notes": ["The crystal is taken as perfectly ordered, and any mixing of its elements on one kind of site, as in a solid solution, would usually lower the conductivity, and greatly if their masses differ widely.", "An element's sites are numbered in the order in which the structure lists them.", "Wavevectors q are in the reciprocal axes of the conventional cell.", "The remaining notes are on the crystal's structure and ground state.", "The gap in r²SCAN is typically 20 to 30% too narrow, by our tests."], "caution": "Some of these results are doubtful; see the notes after them.", "structure": {"cell": {"a": 9.913, "b": 12.34, "c": 4.695}, "sites": [["Rb", "4c", 0.1476, 0.25, 0.2273], ["P", "8d", 0.0885, 0.6301, 0.2143], ["P", "8d", 0.1567, 0.4999, 0.7217], ["N", "4c", 0.3714, 0.25, 0.7967], ["N", "8d", 0.0601, 0.1005, 0.6802], ["N", "8d", 0.1137, 0.6059, 0.8842], ["N", "8d", 0.2004, 0.5439, 0.3863]], "relaxed_in": "r²SCAN", "starting_structure": "a calculated one from the Materials Project"}, "values": {"conductivity_W_per_m_K": null}, "ground_state": {"method": "r²SCAN", "program": "dft", "energy_above_hull_meV_per_atom": 0, "magnetic_order": "none"}, "notes_on_the_results": {"notes": ["The conductivity isn't settled, since the mesh of phonons is too coarse for it.", "The solution itself came to 10.1 W/(m K), as a mean over directions. That and the figures below may be far off, and count as no values. The force constants were fitted to the forces in 36 randomly displaced supercells, with Born charges found by perturbation theory with r²SCAN.", "By direction, the solution came to 8.05 W/(m K) along a, 8.43 along b and 13.9 along c.", "The heat capacity is 1.98 MJ/(m³ K). In displacements as large as classical thermal motion's, the cubic forces are 12% of the harmonic ones. The strongest bonds set that figure, which says little of a loosely held atom. Over all the modes, most of which carry little heat, the phonons' widths are on average 0.7% of their frequencies. Four-phonon collisions make 6% of the scattering of those that carry the heat.", "Half of the heat is carried by phonons below 134 cm⁻¹, and nine tenths below 363, in a spectrum that reaches 1362 and whose widest gap runs from 1008 to 1182. Half is carried by free paths of over 26 nm, in modes that hold 2.0% of the heat capacity. Half is carried by phonons that are faster than 3.4 km/s, and half by those that live longer than 8.7 ps. These medians follow whichever modes still carry the heat, so more scattering can raise them.", "By frequency, in steps of 50 cm⁻¹ from zero, the shares of the heat are 19, 26, 11, 7, 11, 9, 6, 3 and 3%, with 5% above 450. By branch, counted from the lowest at each wavevector, the first 6 carry 17, 21, 5, 0, 0 and 1%, and the other 138 together 55%.", "These are the 8 modes with the largest shares of the heat on this mesh of 81 wavevectors, each with its number of equivalent wavevectors, its frequency, speed and lifetime, and their joint share: branch 2 at q = (0, 0, 1/9), ×2, 42 cm⁻¹, 5.0 km/s, 130 ps, 8.2%; branch 1 at q = (0, 0, 1/9), ×2, 39 cm⁻¹, 4.8 km/s, 69 ps, 4.2%; branch 1 at q = (0, 1/3, 0), ×2, 44 cm⁻¹, 4.7 km/s, 44 ps, 3.3%; branch 2 at q = (0, 1/3, 0), ×2, 45 cm⁻¹, 4.7 km/s, 42 ps, 3.2%; branch 1 at q = (0, 1/3, 1/9), ×4, 59 cm⁻¹, 3.9 km/s, 35 ps, 2.9%; branch 3 at q = (0, 0, 1/9), ×2, 67 cm⁻¹, 6.6 km/s, 24 ps, 2.7%; branch 1 at q = (1/3, 0, 0), ×2, 57 cm⁻¹, 4.3 km/s, 30 ps, 2.5%; branch 2 at q = (1/3, 0, 0), ×2, 58 cm⁻¹, 4.7 km/s, 26 ps, 2.5%. The modes nearest Γ also stand for the longer waves that the mesh misses, so their shares, and those of the lowest frequencies, depend on the mesh.", "It would be 7% higher without four-phonon scattering, 2% higher with one isotope of each element, and the same by relaxation times, which treat every collision as resisting the flow. Tunnelling between modes gives 5% of it, or 0.52 W/(m K), which is left out of the shares of the heat above. Our own correction for the longest sound waves, which phono3py's mesh samples poorly, gives 13% of the conductivity. In grains of 100 nm, whose walls scatter every phonon, it is 6.74 W/(m K), or 66% as much. That includes 0.53 W/(m K) of tunnelling, which was calculated again with the walls' scattering added to the modes' widths. Of the heat in those grains, tunnelling aside, half is carried below 203 cm⁻¹ and nine tenths below 418, and the lowest three branches carry 23%. With tunnelling, the conductivity within such a grain is 5.97 W/(m K) along a, 5.63 along b and 8.62 along c. Tunnelling isn't calculated again for the mean values without four-phonon scattering and with one isotope of each element, but is held at 0.52 W/(m K).", "By the fitted force constants, the lowest optical mode at Γ is 80 cm⁻¹, with 92% of its kinetic energy on Rb; and the lowest mode of the waves that double the cell, at q = (0, 1/2, 0), is 64 cm⁻¹, moving the atoms mostly along c, with 45% of its kinetic energy on Rb, 31% on P (16% on P2 and 15% on P1) and 24% on N. A mode can be low because its atoms are heavy, so these shares needn't show which atom is held most loosely.", "A separate calculation of its harmonic spectrum, by frozen waves, found no imaginary mode at its own wavevectors.", "The remaining notes are on the crystal's structure and ground state.", "Learned potentials relaxed some other structures of this formula and put them higher, and DFT didn't calculate them, so one may still be lower."]}, "run_times": {"this_property": ["Drawing of randomly displaced supercells: 5 s on 4 vCPUs (AMD EPYC).", "r²SCAN single point, 40 runs: from 10 s (144 atoms, 2 k-points) to 39 s (144 atoms, 2×2×2 k-mesh) on 16 vCPUs (AMD EPYC), summing to 13 min.", "r²SCAN DFPT permittivity and Born charges with their ground state (48 atoms, 16 k-points, further k-points of its own for the field's response): 33 s on 16 vCPUs (AMD EPYC).", "phono3py and FourPhonon, phonon Boltzmann transport with three-phonon scattering and randomly sampled four-phonon processes, after a fit of force constants to given forces (48 atoms, 81 three-phonon q-points): 17 min on 16 vCPUs (Intel Xeon).", "Together these used 8.1 vCPU-hours."]}}